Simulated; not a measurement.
{"formula": "Sc4AgAuGa2", "space_group": "R-3m", "property": "electric field gradients and quadrupole couplings", "method": {"name": "r²SCAN", "program": "dft", "known_error": "These runs use's own PAW data, which differ from the ground state's."}, "notes": ["The gradients are for atoms at rest. Vzz is the tensor's principal value of largest size. A coupling is the size of eQVzz/h, for the isotope's tabulated quadrupole moment Q (Stone, IAEA, INDC(NDS)-0833, 2021). A site's number counts its element's sites in the structure's order.", "Spin–orbit coupling is left out, which can move the gradients at and beside Au. In our tests it moved some heavy elements' by next to nothing, and Bi's in Bi₂Se₃ by over half."], "caution": "Some of these results are doubtful; see the notes after them.", "values": {"sites": {"Sc1": {"Vzz_1e21_V_per_m2": 0.33, "asymmetry": 0.0, "isotope": "45Sc", "quadrupole_coupling_size_MHz": 1.78, "highest_NQR_line_MHz": 0.381}, "Sc2": {"Vzz_1e21_V_per_m2": -0.3, "asymmetry": 0.0, "isotope": "45Sc", "quadrupole_coupling_size_MHz": 1.61, "highest_NQR_line_MHz": 0.346}, "Ag": {"Vzz_1e21_V_per_m2": -0.56, "asymmetry": 0.0}, "Au": {"Vzz_1e21_V_per_m2": 2.59, "asymmetry": 0.0, "Vzz_axis": "along c (towards a neighbouring Sc)", "isotope": "197Au", "quadrupole_coupling_size_MHz": 34.2, "highest_NQR_line_MHz": 17.1}, "Ga": {"Vzz_1e21_V_per_m2": 0.28, "asymmetry": 0.0, "isotope": "69Ga", "quadrupole_coupling_size_MHz": 1.15, "highest_NQR_line_MHz": 0.575}}}, "structure": {"cell": {"a": 4.782, "c": 23.433}, "sites": [["Sc", "6c", 0, 0, 0.1266], ["Sc", "6c", 0, 0, 0.3769], ["Ag", "3a", 0, 0, 0], ["Au", "3b", 0, 0, 0.5], ["Ga", "6c", 0, 0, 0.2535]], "relaxed_in": "r²SCAN", "starting_structure": "a calculated one from the Alexandria database"}, "ground_state": {"method": "r²SCAN", "program": "dft", "energy_above_hull_meV_per_atom": 16, "magnetic_order": "none"}, "notes_on_the_results": {"notes": ["By Löwdin's projections in the DFT code, Au's d orbitals hold 9.58 electrons, and dxy + dx²−y² − (dxz + dyz)/2 − dz² is 0.00, with z along the axis of Vzz. These counts move charge from anions to cations, so they compare only between sites with like neighbours, and to about 0.03 electron. A positive imbalance makes Vzz more positive, but uneven p orbitals, which aren't counted, often outweigh it.", "The gradient at Au is less sure than the known error says. Those of linear gold(I) were 11 to 38% too small, and those of square-planar gold(III) up to 1.9 mm/s off, most of all where the measured one is near zero.", "At Sc1, Sc2, Ag and Ga, a coarser mesh of k-points may change the gradient by up to a quarter, or by 0.04 × 10²¹ V/m² where it is small."]}, "run_times": {"this_property": ["r²SCAN single point with electric field gradients (8 atoms, 2,916 k-points): 53 s on 4 vCPUs (Intel Xeon).", "r²SCAN single point with electric field gradients on a coarser k-mesh as a check (8 atoms, 1,323 k-points): 59 s on 4 vCPUs (Intel Xeon).", "r²SCAN single point (8 atoms, 784 k-points): 27 s on 4 vCPUs (AMD EPYC).", "Together these used 9.3 vCPU-minutes."]}}